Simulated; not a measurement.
{"film": "amorphous WO₃", "guest": "Sc", "method": "Plane-wave PAW DFT in our DFT code, at Γ, in fixed periodic cells with one added atom of the guest. Many starts were proposed by a learned potential, and r²SCAN found every structure here, with a cutoff of 330 eV, coarse grids and a held total spin. Energies are single points at those structures, with a free spin and the program's search for lower electronic states, in r²SCAN, r²SCAN+rVV10 and PBEsol at 570 eV, and in HSE06 and DD-PBE0 at 510 eV. (The cutoffs are smooth, and the program's warnings quote their upper ends, 10% higher.) Another method may prefer another site, spin or path than r²SCAN's. DD-PBE0 is PBE0 with 1/ε∞ of exact exchange, here 0.29. A full shell with a wide gap was tested for a magnetic state only in r²SCAN. There is no spin–orbit coupling, and no thermal or zero-point term. A cell's highest filled and lowest empty Kohn–Sham levels are given where they lie at the guest, shifted for its images, which can put them outside the gap.", "cells": "The film is modelled by 6 periodic cells, with no surface, which were chosen from 7 for a low energy and a wide gap. First the learned potential PET-MAD-S 1.6 quenched them from the melt at a median rate of about 70 K/ps, with springs to keep hot anions from pairing. r²SCAN, in an earlier build of our DFT code, then aged each by keeping whichever of over 100 local disturbances lowered it, and r²SCAN+rVV10 relaxed it to zero stress. The cells that are wide enough to use are open ones, with large voids and many terminal O. This record uses 2 of them.", "check_against_measurements": "We found no measured energy of solution or charge level to check these against. Ten ions' bonds in silica, two silicate glasses and As₂Se₃ were a mean of 3.7% from those in X-ray absorption, and mostly too long, which missed our mark of 3%. The measured ions have compensating charges nearby, which these lack, and six are in a glass of another composition.", "known_errors": "Cells scatter by a median 0.14 eV, and in 10 trials another seed's first search moved the stablest energy by a mean of 0.15 eV (each about 6% of a typical one), and at worst by 0.65 eV. In cells four times as large, 9 energies at charge +1 moved by a mean of 0.02 eV (about 1%), 16 at +2 by 0.10 eV (2%), and 10 at higher charges by 0.25 eV (5%), and at worst by 0.53 eV. About a tenth of charged sites have a potential that is centred away from the guest, and can be further off. VASP's r²SCAN, at the same structures, differed from 21 energies of solution by a mean of 0.04 eV (1.5%). A search twice as hard found a site over 0.1 eV lower for 16 of 81 charges, and ended that much higher for 3. Real films have rarer and deeper sites, and other defects, than a few small cells do, and their density may differ.", "film_alone": {"atoms_in_a_cell": {"O": 81, "W": 27}, "density_g_per_cm3": 5.0, "gap_at_Γ_eV": {"r²SCAN": 2.71, "r²SCAN+rVV10": 2.71, "PBEsol": 2.35, "HSE06": 3.7, "DD-PBE0": 4.81}}, "definitions": "An energy of solution is that of moving one atom from its own crystal (hcp Sc, relaxed in each semilocal method on a dense mesh), or from the vacuum, to the lowest site found in a cell. Any electrons go to or from the middle of that method's gap. A real contact sets another Fermi level, and each eV higher adds the charge × 1 eV, so a negative energy needn't mean that the metal dissolves. A charge is the whole cell's, and needn't be the guest's oxidation state. Its images are corrected by Kumagai and Oba's scheme. Charges from 0 to +3 were tried. A learned potential relaxed over 100 starts in a cell, in its voids and its bonds, and at each charge r²SCAN relaxed the lowest few and some others. In cell 1 r²SCAN also started from low sites found there for In, Ni and Pt. In cell 2 r²SCAN also started from low sites found there for Ru, Au and Co. The guest replaces no atom, so a slow reaction with the film could end lower. A charge has values only if r²SCAN leaves no loose electron, hole or spin in the film in at least half of the cells, though the film's own bonds may take up or give a pair of electrons. A level under 0 or over the gap lies in a band. Two of the film's atoms count as bonded up to 0.33 Å over their covalent radii's sum, unless both are Si, Ge, B or P and they share two or more N, O or C neighbours. A bond is listed as broken or made only if their distance also changes by over 0.5 Å, and a metal's contacts with metals, Si or Ge aren't listed.", "stablest_charge_at_mid-gap": {"r²SCAN": "+3", "r²SCAN+rVV10": "+3", "PBEsol": "+3", "HSE06": "+3", "DD-PBE0": "+3"}, "its_mean_energy_of_solution_eV": {"from_its_crystal": {"r²SCAN": -10.3, "r²SCAN+rVV10": -10.03, "PBEsol": -9.34}, "from_the_free_atom": {"r²SCAN": -14.31, "r²SCAN+rVV10": -14.23, "PBEsol": -13.87, "HSE06": -14.94, "DD-PBE0": -15.11}}, "references'_moments_μB": {"the_free_atom": 1.0, "an_atom_of_its_crystal": {"r²SCAN": 0.7, "r²SCAN+rVV10": 0.7, "PBEsol": 0.0}}, "methods_agree_on": {"the_sign_from_its_crystal": true, "the_sign_from_the_free_atom": true}, "by_charge": {"+3": {"mean_from_its_crystal_eV": {"r²SCAN": -10.3, "r²SCAN+rVV10": -10.03, "PBEsol": -9.34}, "mean_from_the_free_atom_eV": {"r²SCAN": -14.31, "r²SCAN+rVV10": -14.23, "PBEsol": -13.87, "HSE06": -14.94, "DD-PBE0": -15.11}, "r²SCAN_lowest_sites": {"cell 1": {"from_its_crystal_eV": -10.29, "charge_correction_in_that_eV": 0.43, "film's_bonds_changed": {"broken": {"W–O": 20}, "made": {"W–O": 16}}, "neighbours_Å": "O 1.99, O 2.00, O 2.00, O 2.04, O 2.17", "guest's_Bader_charge_e": 2.19, "cell's_moment_μB": 0, "atoms_within_3.6_Å_of_the_guest_xyz": "O 1.89 -0.16 -0.61; O -0.84 1.59 0.88; O -1.42 -1.28 -0.60; O 0.43 -0.74 1.86; O -0.33 0.73 -2.02; O 0.81 -3.15 -0.87; O -2.34 -1.96 1.84"}, "cell 2": {"from_its_crystal_eV": -10.31, "charge_correction_in_that_eV": 0.87, "film's_bonds_changed": {"broken": {"W–O": 11}, "made": {"W–O": 7}}, "neighbours_Å": "O 2.05, O 2.07, O 2.08, O 2.12, O 2.27", "guest's_Bader_charge_e": 2.22, "cell's_moment_μB": 0, "atoms_within_3.6_Å_of_the_guest_xyz": "O -0.27 2.02 -0.26; O -1.59 0.45 1.24; O 0.98 -1.12 1.46; O -1.06 -1.64 -0.81; O 1.94 0.52 -1.05; O 2.79 1.85 1.00"}}}}, "charges_with_no_value": {"0": "In r²SCAN an electron lies in the film, away from the guest, in most or all of the cells.", "+1": "In r²SCAN an electron lies in the film, away from the guest, in most or all of the cells.", "+2": "In r²SCAN an electron lies in the film, away from the guest, in most or all of the cells."}, "doubts": ["Some of these results are doubtful; see the notes after them."], "notes_on_the_results": {"doubts": ["At charge +3 in cell 1, the film ends 0.56 eV lower in r²SCAN once the guest is taken out again, and that gain isn't counted.", "At charge +3 in cell 2, the film ends 0.09 eV lower in r²SCAN once the guest is taken out again, and that gain isn't counted."]}, "run_times": ["the guest's starting places, by geometry alone, 2 runs: 6 to 7 s each on 4 vCPUs (AMD EPYC 9755).", "relaxations with a learned potential, and not DFT, 16 runs (109 atoms): 6 to 22 s each on one shared H100.", "relaxations at each charge, in r²SCAN at the searches' cutoff, in our DFT code, 2 runs (109 atoms): 121 to 139 s each on one H100.", "relaxations at each charge, in r²SCAN at the searches' cutoff, in our DFT code, 4 runs (109 atoms): 2 to 561 s each on 4 vCPUs (AMD EPYC 9755).", "relaxations of the film with the guest taken out, in r²SCAN at the searches' cutoff, in our DFT code, 4 runs (108 atoms): 364 to 953 s each on 4 vCPUs (AMD EPYC 9755).", "single points in r²SCAN, with the search for lower states, in our DFT code, 3 runs (108 atoms): 120 to 155 s each on 8 vCPUs (AMD EPYC 9755).", "single points in r²SCAN, then r²SCAN+rVV10, then PBEsol, with the search for lower states, in our DFT code, 4 runs (108 to 109 atoms): 149 to 311 s each on 8 vCPUs (AMD EPYC, AMD EPYC 9755).", "single points in HSE06, then DD-PBE0, with the search for lower states, in our DFT code, 2 runs (108 atoms): 16 to 29 s each on one H200.", "single points in HSE06, then DD-PBE0, with the search for lower states, in our DFT code, 2 runs (109 atoms): 22 to 35 s each on one H100.", "the free atom in r²SCAN, in our DFT code (1 atoms): 70 s on 8 vCPUs (AMD EPYC).", "the free atom in r²SCAN+rVV10, in our DFT code (1 atoms): 98 s on 8 vCPUs (AMD EPYC).", "the free atom in PBEsol, in our DFT code (1 atoms): 54 s on 8 vCPUs (AMD EPYC).", "the free atom in HSE06, in our DFT code (1 atoms): 101 s on 8 vCPUs (AMD EPYC).", "the free atom in DD-PBE0, in our DFT code (1 atoms): 139 s on 8 vCPUs (AMD EPYC 9755).", "the guest's own crystal, relaxed in r²SCAN, in our DFT code (2 atoms): 36 s on 8 vCPUs (AMD EPYC).", "the guest's own crystal, relaxed in r²SCAN+rVV10, in our DFT code (2 atoms): 35 s on 8 vCPUs (AMD EPYC).", "the guest's own crystal, relaxed in PBEsol, in our DFT code (2 atoms): 18 s on 8 vCPUs (AMD EPYC)."]}